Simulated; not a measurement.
{"formula": "Mg(ClO2)2·6H2O", "space_group": "P4_2/nmc", "property": "effective masses", "method": {"name": "r²SCAN+rVV10 without spin–orbit coupling or phonons, as the bare bands' conductivity masses, averaged over each edge's carriers at 300 K", "program": "The DFT code and BoltzTraP2 26.3.1"}, "notes": ["A carrier's mass is the harmonic mean over directions.", "The distance to the next band is the least at one k-point, among the states within 0.1 eV of the edge.", "A density-of-states mass gives the effective density of states at 300 K, and can lie under the conductivity mass where a band isn't parabolic.", "Values are capped at 50 mₑ. A heavier mass is only rough, and the interpolation's noise can make it far too light.", "The remaining notes are on the crystal's structure and ground state.", "In a crystal of molecules, the gap in r²SCAN+rVV10 was typically 35 to 45% narrower than by G₀W₀ in our tests."], "caution": "Some of these results are doubtful; see the notes after them.", "values": {"electron_mass_mₑ": 2.4, "electron_masses_by_direction_mₑ": {"in the ab plane": 1.9, "along c": 5.3}, "electron_density_of_states_mass_mₑ": 2.3, "effective_density_of_conduction_states_at_300_K_per_cm3": 8.7e+19, "conduction_bottom_at": "Γ", "distance_to_the_next_conduction_band_eV": 0.0, "hole_mass_mₑ": 36, "hole_masses_by_direction_mₑ": {"in the ab plane": 27, "along c": "over 50"}, "hole_density_of_states_mass_mₑ": 30, "effective_density_of_valence_states_at_300_K_per_cm3": 4e+21, "valence_top_at": "M", "distance_to_the_next_valence_band_eV": 0.0}, "structure": {"origin_choice": 2, "cell": {"a": 7.392, "c": 9.668}, "sites": [["Mg", "2a", 0.75, 0.25, 0.75], ["H", "8g", 0.25, 0.6408, 0.5163], ["H", "16h", 0.0563, 0.0559, 0.1934], ["Cl", "4d", 0.25, 0.25, -0.0007], ["O", "4c", 0.75, 0.25, 0.5398], ["O", "8f", 0.0542, 0.9458, 0.25], ["O", "8g", 0.25, 0.0774, 0.5956]], "relaxed_in": "r²SCAN+rVV10", "starting_structure": "a calculated one from the Materials Project"}, "ground_state": {"method": "r²SCAN+rVV10", "program": "dft", "energy_above_hull_meV_per_atom": 91, "magnetic_order": "none"}, "notes_on_the_results": {"notes": ["The valence band comes within 0.02 eV of its top at Γ too.", "Holes, whose edge lies at M: 27.1 mₑ in the ab plane and 110 along c, with a harmonic mean of 36.2. Their band comes within 0.02 eV of that edge at Γ, where the gap counts as direct. Their density-of-states mass, with all bands and valleys, is 29.5 mₑ. Two bands meet at the edge, to within 5 meV."], "on_the_method": {"known_error": "We have no test on crystals of molecules or on bands as narrow as its holes', whose masses depend strongly on the functional, and whose real carriers often hop as small polarons."}}, "run_times": {"this_property": ["r²SCAN+rVV10 single point with band energies, 6 runs (50 atoms, 3×3×3 k-mesh): from 5 s (bands at 1 k-point) to 39 s (bands at 320 k-points) on 16 vCPUs, summing to 2.0 min.", "BoltzTraP2, band interpolation and Boltzmann transport (50 atoms, 8 bands, 105 irreducible k-points): 4 s on 4 vCPUs (Intel Xeon).", "Together these used 32 vCPU-minutes."]}}